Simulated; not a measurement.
{"formula": "MnCu8Ga2", "space_group": "C2/m", "property": "orbital make-up of the electronic states", "method": {"name": "r²SCAN, with Löwdin's projections of the states", "program": "our DFT code", "known_error": "In our tests on 61 crystals, our DFT code and VASP agreed within 0.05 eV on a centre and 1 point on a share nine times in ten, but another choice of orbitals often changes a share by 10 to 60% of itself, and typically moves a centre by 0.1 eV, or by 0.3 for an early metal's d and 0.7 for a metal's p."}, "notes": ["Our DFT code projects the states on free atoms' orbitals, made orthogonal by Löwdin's method, and our own script averages over energy, so counts and shares are approximate.", "A shell's centre is the mean energy of the middle 80% of its filled states, over all its element's atoms, and its marks are the means around their 10% and 90% points. Its count includes its share of the bonds, so a formally empty shell has one too.", "Energies are from the Fermi level, and states are counted down to −12 eV, or −17 for Ga 4s and Ga 4p. A shell may have gaps between its marks, so its centre is a mean and needn't be a level. Weight in a distant band can pull a mark far out, and the centre too.", "Densities of states are of both spins, and are converged to about 5%, except beside narrow peaks and in dips. Those at the Fermi level are averaged over about 0.1 eV, so beside a steep edge they take in its tail.", "The rest of the states lies in shells that aren't named, such as most elements' outer s, or in no orbital, as between the atoms. Most metals' empty p shells aren't projected on, so their neighbours' counts and shares take in part of that weight.", "The remaining notes are on the crystal's structure and ground state.", "r²SCAN can give a metal moments that are too large, or that the real one lacks, and can choose the wrong order."], "structure": {"cell": {"a": 13.003, "b": 3.73, "c": 5.86, "beta": 107.44}, "sites": [["Mn", "2a", 0, 0, 0], ["Cu", "4i", 0.0913, 0, 0.4602], ["Cu", "4i", 0.1807, 0, 0.9121], ["Cu", "4i", 0.3621, 0, 0.8095], ["Cu", "4i", 0.4559, 0, 0.2734], ["Ga", "4i", 0.2753, 0, 0.3483]], "relaxed_in": "r²SCAN", "starting_structure": "a calculated one from the Alexandria database"}, "values": {"filled_shells": {"Mn 3d": {"electrons_per_atom": 5.6, "centre_eV": -3.37, "lower_mark_eV": -5.1, "upper_mark_eV": -1.5}, "Cu 3d": {"electrons_per_atom": 9.7, "centre_eV": -3.4, "lower_mark_eV": -4.7, "upper_mark_eV": -2.2}, "Ga 4s": {"electrons_per_atom": 1.3, "centre_eV": -7.15, "lower_mark_eV": -10.6, "upper_mark_eV": -1.4}, "Ga 4p": {"electrons_per_atom": 2.8, "centre_eV": -4.27, "lower_mark_eV": -8.3, "upper_mark_eV": -0.7}}, "states_at_the_fermi_level_per_eV_per_atom": 0.27, "mean_states_per_eV_per_atom_in_ranges_from_the_fermi_level": {"−1.5 to 0 eV": 0.34, "−0.3 to 0 eV": 0.27, "0 to 0.3 eV": 0.28, "0 to 1.5 eV": 0.33}, "shares_at_the_fermi_level_percent": {"Ga 4p": 25, "Cu 3d": 22, "Mn 3d": 11, "Ga 4s": 5, "the rest": 37}, "states_at_the_fermi_level_per_eV_per_atom_of_its_element": {"Mn 3d": 0.33, "Cu 3d": 0.084, "Ga 4s": 0.073, "Ga 4p": 0.37}}, "ground_state": {"method": "r²SCAN", "program": "our DFT code", "energy_above_hull_meV_per_atom": 46, "magnetic_order": "antiferromagnetic"}, "notes_on_the_results": {"notes": ["Within 1.5 eV of the Fermi level the density of states, per eV and atom and averaged over about 0.1 eV, is highest (0.41) at the lower end of that range. Within 1.5 eV of the Fermi level it is lowest (0.26) at −0.10 eV."]}, "run_times": {"this_property": ["Our DFT code, r²SCAN single point with density of states (22 atoms, 400 k-points, 1,944-point k-mesh for the density of states, spin-polarised): 6.3 min on 16 vCPUs (Intel Xeon)."]}}